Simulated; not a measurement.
{"title": "HI splitting its H–I bond, from starts over Ga and NH, on GaN(10-10), with one NH₂ on each top Ga and one H on each top N", "sort": "an etchant's dissociation", "process": "chemical etching, by neutral molecules or atoms in a vacuum, with no ions, light or solvent", "equation": "*NH + HI(g) → I (held as an anion, with a Bader charge of -0.7, near the surface but with no covalent bond to it) + *NH–H", "notation": "A star marks an atom that is bound to the rest of the solid, a dot a dangling bond, and (g) one molecule or atom in the gas.", "surface": "GaN(10-10), with one NH₂ on each top Ga and one H on each top N.", "molecules": ["HI, hydrogen iodide"], "series": [{"series": "A molecule parts over two of the surface's atoms (the proton's relay: none; the surface: GaN(10-10), with one NH₂ on each top Ga and one H on each top N; the atoms to which its halves are drawn: Ga and NH)", "what_changes": "the etchant", "here": "HI"}, {"series": "A molecule parts over two of the surface's atoms (the etchant: HI; the proton's relay: none; the atoms to which its halves are drawn: a cation and NH)", "what_changes": "the surface and its site", "here": "GaN(10-10), with one NH₂ on each top Ga and one H on each top N; Ga and NH"}], "method": {"slab": "The slab was cut from the bulk crystal, with 4 bilayers and the same ending on its back. That and the lowest 2 bilayers are held. The best arrangements from annealing with the learned potential PET-MAD-S were at most 0.01 eV lower in DFT. For this record DFT relaxed all but the 72 held atoms of the slab's 144 (Ga₄₈N₆₀H₃₆), in a periodic cell of 10.85 by 10.35 Å at 118° (0.99 nm²) that is 27.5 Å high. The cell's sides and the held atoms' places were set beforehand, with our DFT code, another plane-wave PAW code.", "dft": "Plane-wave PAW DFT in VASP 6.6.1, with a cutoff of 500 eV, the Γ point alone, Gaussian smearing of 0.01 eV and a dipole correction. Each gas is one molecule in a box, at the same cutoff. The PAW datasets are VASP's Ga_d, H_GW, I and N_GW_new, whose projectors are applied in real space on slabs. Structures were converged on r²SCAN+rVV10's own forces, to 0.03 eV/Å unless a doubt says otherwise, by our optimiser, in which a learned potential only chooses the next point. Each energy is then a single point from a fresh start, with its total moment held at a whole number. Where a closed shell on a slab had orbitals that polarise easily, or a narrow gap, a start with opposed moments was tried too, and a triplet if that won, if the gap was narrow or, in r²SCAN+rVV10, if one atom had filled and empty levels close together. A molecule with a small gap was tried at other total moments. Other methods began from r²SCAN+rVV10's moments, and on a slab kept an open shell's total. The lowest state is given, and that search can miss a lower one. The values in HSE06-D3(BJ), rev-vdW-DF2 and RPBE are such single points on r²SCAN+rVV10's structures, and not those methods' own minima or saddles. RPBE has no dispersion term, so can put a state that dispersion binds, as it does a large adsorbed molecule, far too high. Short launches in RPBE start each run, seed its spins, and print the charges of r²SCAN+rVV10's orbitals, which they then hold still. Their energies and forces, of which VASP can warn, aren't used. HSE06's exact exchange is on VASP's coarser grid (PRECFOCK = Fast), which by an estimate puts about 1% of such cases off by 0.02 to 0.05 eV, or over 10% of a small value.", "search": "Paths were searched with the potential PET-MAD (PET-MAD-S 1.6, learned from r²SCAN without spin), with D3(BJ) added. From 6 choices of reacting atoms it relaxed 240 poses with the bonds half made, tried to climb from 22 of them to saddles, and drove the bonds from 78 other starts, and found 0 paths. The choices were of these sorts: over two bonded atoms; over two atoms that aren't bonded. A path, or another reaction altogether, may exist. Beside those counts, a second search from 33 new starts, with another learned potential, offered DFT no further path.", "zero_point_terms": "They are harmonic, from the vibrations of 11 atoms at and around the reacting bonds, with all the others held. DFT's are from central differences of 0.03 Å, which soften the turning of an X–H, so that a free H₂'s or HF's reads up to about 200i cm⁻¹. "}, "known_errors": ["This sort of step hasn't been checked against measurements. Where 17 saddles from the same search were set against experiments, mostly for small molecules on silicon and metals, r²SCAN+rVV10's energy from the gas was off by 0.38 eV on average (70% of their mean size), and too low in 16. These checks, and any counts of repeated searches, are from calculations in our DFT code, another code. The quickest 26 of 28 steps that were searched afresh in both codes had the same sort of outcome, though in one a search found only a part of the path. Their r²SCAN+rVV10 barriers and other energies differed by a mean 0.018 eV (under 2%), and by at most 0.05 eV but for two reaction energies (0.13 and 0.28 eV), whose searches probably found different products. The other 2 weren't compared.", "In a random 44 steps with a whole barrier, a harder search from another seed moved that by a mean 0.04 eV (3%), and lowered no highest saddle by over 0.05 eV, but in two it found only a barrier 0.3 or 0.5 eV (5 or 48%) higher. Of eight with a partial or stray path, it lowered one by 1.05 eV (75% of those barriers' mean). Of 11 with no barrier, it gave a saddle in one. ", "Energies are electronic ones, extrapolated to no smearing, with no zero-point, thermal or entropy terms and no spin–orbit coupling. They hold for this slab and coverage, and the slab's size wasn't varied for this case."], "doubts": ["Some of these results are doubtful; see the notes after them."], "reacting_bonds": {"mechanism_searched": "The molecule's I is drawn towards Ga, but may end elsewhere. Its H goes to NH.", "where_the_product's_search_began": "over two bonded atoms", "bonds_to_form": ["N95–H146"], "bonds_to_break": ["I145–H146"], "pairs_that_the_search_drew_together": ["Ga73–I145"]}, "outcome": "No path for this step was found, so the barrier is unknown. The search ended thus: “The search with the potential found no path.” The product is the lowest that a separate search with the potential found, relaxed by DFT.", "values": [{"quantity": "barrier", "definition": "No path was found.", "eV": null}, {"quantity": "reaction energy, with further reactions", "definition": "The energy of the surface after the step less that of the reactants apart. It's negative where the step releases energy. It isn't that of the equation as written, since other bonds have changed too (in the surface after the step, N95–H119 parted).", "eV": {"r²SCAN+rVV10": -1.83, "HSE06-D3(BJ)": -2.03, "rev-vdW-DF2": -1.69, "RPBE": -1.12}, "agreement": "The slab's 3 methods with dispersion agree on the sign, and span 0.34 eV, or 19% of r²SCAN+rVV10's value. RPBE, without dispersion, has the same sign as r²SCAN+rVV10.", "zero_point_term_to_add_eV": {"r²SCAN+rVV10": 0.18}}], "states": {"about": "All of these are r²SCAN+rVV10's, unless a key names another method. An atom's number is its place in the cell, and a bonded neighbour is any atom within about 1.3 times the sum of the covalent radii, which at a saddle can be a mere contact. Energies count from the surface before the step, with any arriving gas far away. Stiff vibrations are the harmonic ones above 1300 cm⁻¹, of the atoms around the reacting bonds alone. A slab's gap and edges are those of the whole thin slab at its k-points, surface states and underside included, so they aren't the material's own. Where a molecule has no bound empty level, its LUMO is a state of its box. The dipole is the whole cell's, and is positive where its positive end is on top. Bader's charges are from VASP's smooth valence density, in basins that critic2 found, and in tests lay up to 0.23 e from those of our DFT code (about 6% of Si's, and 10% of H's). ", "in_order": [{"state": "the surface before the step", "is": "a minimum", "stiff_vibrations_per_cm": [3324, 3342], "bonded_neighbours_Å": {"Ga73": "N79 1.93, N68 1.94, N95 1.94, N92 1.94", "N95": "H119 1.03, Ga73 1.94, Ga78 1.95, Ga89 1.96"}, "bader_charges_e": {"Ga73": 1.63, "N95": -1.53}, "gap_eV": {"r²SCAN+rVV10": 2.56, "HSE06-D3(BJ)": 3.57}, "band_edges_from_the_vacuum_eV": {"r²SCAN+rVV10": {"highest_filled": -5.09, "lowest_empty": -2.53}, "HSE06-D3(BJ)": {"highest_filled": -5.74, "lowest_empty": -2.17}}, "dipole_e_Å": 0.31}, {"state": "the arriving gas", "is": "a molecule of HI", "lengths_Å": {"I145–H146": 1.61}, "stiff_vibrations_per_cm": [2345], "bonded_neighbours_Å": {"I145": "H146 1.61", "H146": "I145 1.61"}, "bader_charges_e": {"I145": 0.04, "H146": -0.04}, "homo_lumo_gap_eV": {"r²SCAN+rVV10": 5.61, "HSE06-D3(BJ)": 6.2}}, {"state": "the surface after the step", "is": "a minimum", "energy_eV": -1.83, "lengths_Å": {"N95–H146": 1.03, "I145–H146": 2.74, "Ga73–I145": 4.29}, "stiff_vibrations_per_cm": [2941, 3273, 3332], "bonded_neighbours_Å": {"Ga73": "N68 1.94, N95 1.94, N92 1.94, N79 1.94", "N95": "H146 1.03, Ga78 1.94, Ga73 1.94, Ga89 1.97", "I145": "none", "H146": "N95 1.03"}, "bader_charges_e": {"Ga73": 1.64, "N95": -1.54, "I145": -0.71, "H146": 0.45, "sum over the atoms from the gas": -0.27}, "gap_eV": {"r²SCAN+rVV10": 2.27, "HSE06-D3(BJ)": 3.05}, "band_edges_from_the_vacuum_eV": {"r²SCAN+rVV10": {"highest_filled": -5.97, "lowest_empty": -3.7}, "HSE06-D3(BJ)": {"highest_filled": -6.41, "lowest_empty": -3.36}}, "dipole_e_Å": -0.34, "other_bonds_since_the_reactants": "N112–H119 formed, and N95–H119 parted"}]}, "structures": {"about": "Positions in Å of the reacting groups and the atoms that hold them, with the vacuum along +z. The minima and saddles are r²SCAN+rVV10's. The slab is periodic in its plane, so two bonded atoms may be printed a cell apart.", "the surface before the step": "N68 -2.17 3.99 14.79; Ga73 -2.48 4.57 16.61; Ga78 -5.27 3.05 16.62; N79 -3.41 6.26 16.64; Ga89 -2.62 1.48 17.61; N92 -0.75 4.73 17.50; N95 -3.54 3.21 17.50; H119 -3.72 3.58 18.44", "the surface after the step": "N68 -2.17 3.99 14.80; Ga73 -2.46 4.54 16.64; Ga78 -5.26 3.04 16.63; N79 -3.40 6.25 16.66; Ga89 -2.61 1.45 17.60; N92 -0.74 4.71 17.52; N95 -3.54 3.18 17.51; H119 -4.25 5.15 19.83; I145 -2.36 3.97 20.89; H146 -3.61 3.45 18.50"}, "notes_on_the_results": {"doubts": ["By the surface after the step, N95–H119 parted too. The search didn't ask for that, and the energies include it."]}, "run_times": ["search for the step's paths with the learned potential PET-MAD and D3(BJ), 2 runs (146 atoms): 5,517 to 9,610 s each on 16 vCPUs (AMD EPYC).", "starts for a second search with the learned potential PET-MAD and D3(BJ), 2 runs (146 atoms): 280 to 401 s each on 8 vCPUs (AMD EPYC, Intel Xeon).", "searches for saddles and their ends with a learned potential, and not DFT, 2 runs (146 atoms): 33 to 156 s each on one shared H100.", "search for the lowest product with the learned potential PET-MAD and D3(BJ) (146 atoms): 590 s on 16 vCPUs (Intel Xeon).", "r²SCAN+rVV10 relaxation in VASP, with the learned potential PET-MAD choosing the steps (144 atoms): 1,279 s on 16 vCPUs (AMD EPYC).", "r²SCAN+rVV10 single point in VASP, after a rough start in RPBE, 2 runs (144 to 146 atoms): 391 to 443 s each on 32 vCPUs (AMD EPYC).", "r²SCAN+rVV10 relaxation of a molecule in VASP, with the learned potential PET-MAD choosing the steps (2 atoms): 52 s on 8 vCPUs (AMD EPYC).", "r²SCAN+rVV10 single point of a molecule in VASP, after a rough start in RPBE (2 atoms): 125 s on 8 vCPUs (AMD EPYC).", "r²SCAN+rVV10 relaxation in VASP, with the learned potential PET-MAD choosing the steps (146 atoms): 453 s on 32 vCPUs (AMD EPYC).", "rev-vdW-DF2 single point of a molecule in VASP, after a rough start in RPBE (2 atoms): 33 s on 8 vCPUs (AMD EPYC).", "RPBE single point of a molecule in VASP, after a rough start in RPBE (2 atoms): 17 s on 8 vCPUs (AMD EPYC).", "HSE06-D3(BJ) single point of a molecule in VASP, after a rough start in RPBE (2 atoms): 26 s on 8 vCPUs (AMD EPYC).", "rev-vdW-DF2 single point in VASP, after a rough start in RPBE, 2 runs (144 to 146 atoms): 244 to 498 s each on 16 vCPUs (AMD EPYC).", "RPBE single point in VASP, after a rough start in RPBE, 2 runs (144 to 146 atoms): 233 to 350 s each on 16 vCPUs (AMD EPYC, Intel Xeon).", "HSE06-D3(BJ) single point in VASP, after a rough start in RPBE, 2 runs (144 to 146 atoms): 684 to 787 s each on 32 vCPUs (Intel Xeon).", "r²SCAN+rVV10 force constants by finite differences in VASP, 2 runs (144 to 146 atoms): 6,683 to 7,789 s each on 32 vCPUs (AMD EPYC).", "r²SCAN+rVV10 force constants by finite differences in VASP (2 atoms): 300 s on 8 vCPUs (AMD EPYC)."]}